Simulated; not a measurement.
{"formula": "LaSc2Fe", "space_group": "P4/mmm", "property": "magnetic ordering temperature, exchange couplings and magnons", "method": {"name": "r²SCAN linear response, with a classical Monte Carlo", "program": "The DFT code and UppASD 6.0.2"}, "notes": ["The spins are turned slightly, with all the electrons free to relax, and the energy is mapped on E = −Σ J e·e over pairs of unit vectors, so a positive J favours parallel spins.", "The response is on a k-mesh of 972 points, with 52 empty bands and a smearing of 0.1 eV.", "The Curie–Weiss temperature is much rougher than an ordering temperature, and can have the wrong sign where couplings compete.", "A coupling's neighbours are the number of such pairs that an atom of its first site has, on average.", "The remaining notes are on the crystal's structure and ground state.", "r²SCAN puts the magnetic metals Cr, Fe and Co too low in energy beside many of their compounds, so one that has been made can seem unstable, most of all where that element is among its competing phases.", "r²SCAN can give a metal moments that are too large, or that the real one lacks, and can choose the wrong order."], "caution": "Some of these results are doubtful; see the notes after them.", "values": {"curie_temperature_K": 701, "mean_field_temperature_K": 1080, "curie_weiss_temperature_K": 1080, "model_keeps_the_order": true, "magnon_bandwidth_meV": 395, "mean_spins_within_spheres_μB": {"Fe": 2.28}, "chief_couplings": [{"pair": "Fe–Fe", "distance_Å": 3.28, "neighbours": 4, "J_meV": 54.3}, {"pair": "Fe–Fe", "distance_Å": 4.64, "neighbours": 4, "J_meV": 4.8}, {"pair": "Fe–Fe", "distance_Å": 6.56, "neighbours": 4, "J_meV": 7.3}, {"pair": "Fe–Fe", "distance_Å": 9.38, "neighbours": 8, "J_meV": 0.5}]}, "structure": {"cell": {"a": 3.28, "c": 8.788}, "sites": [["La", "1a", 0, 0, 0], ["Sc", "2h", 0.5, 0.5, 0.3274], ["Fe", "1b", 0, 0, 0.5]], "relaxed_in": "r²SCAN", "starting_structure": "a calculated one from the Alexandria database"}, "ground_state": {"method": "r²SCAN", "program": "dft", "energy_above_hull_meV_per_atom": 141, "magnetic_order": "ferromagnetic", "kind_of_order_is_decided_in_this_method": false}, "notes_on_the_results": {"notes": ["In this calculation it is a metal. The moments on La (0.11 μB) and Sc (0.37 μB) count as induced, and not as spins.", "All of one atom's couplings add up to: Fe +280 meV. The model fades them out between 7 and 14 Å, and each sum is of the faded ones, though the chief couplings are given whole.", "In the model this order is stable against every small turn, so no spiral, canting or other order lies lower.", "The magnons are from linear spin-wave theory without anisotropy, and the stiffness D of ħω = Dq² is 2310 meV Å², the geometric mean of three principal values that run from 690 to 4200. That is an exchange stiffness A of 5.8 pJ/m. The stiffness is for the crystal's own net moment, which is 0.26 times the sum of the model's spins. With the two so far apart, neither stiffness is given as a value. The higher magnons would be broadened by the electrons' spin flips.", "The remaining notes are on the crystal's structure and ground state.", "The magnetic order is undecided, since the lowest states are too close to rank with confidence."]}, "run_times": {"this_property": ["r²SCAN single point (4 atoms, 144 k-points, spin-polarised, light settings): 7 s on 4 vCPUs (Intel Xeon).", "r²SCAN single point with exchange couplings (4 atoms, 972 k-points, spin-polarised): 2.5 min on 16 vCPUs (AMD EPYC).", "UppASD, classical Heisenberg Monte Carlo temperature scan with the model's ground state and spin waves (1 spin and 67 couplings per cell, supercells of some thousands of spins): 18 s on 16 vCPUs (Intel Xeon).", "Together these used 46 vCPU-minutes."]}}